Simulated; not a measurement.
{"step": "Co(CO)3(NO)* → Co(CO)3* + NO*", "covered_by": "I*, 6 in the cell, or 5.4 a nm²", "face": "CoSi₂(111)", "about": "Part of a network of reactions for the thermal atomic layer deposition of CoSi2 on itself. The slab was cut from the crystal at rev-vdW-DF2's lattice (a = 5.349 Å), and is 10.7 Å thick, with its lowest 50% of atoms held and Si outermost. In rev-vdW-DF2 it had the lowest surface energy of 18 endings of 9 low-index faces that aren't polar, each in its smallest cell, at chemical potentials midway between those of the film's equilibria with its two neighbouring solids. In rev-vdW-DF2's tests of this slab with Cl, CO and an adatom, a finer k-mesh than the energies' moved an energy of adsorption by up to 0.02 eV (1.6%), a wider cell (where the site was the same) by 0.01 eV (1.2%), and more held layers by 0.09 eV (7.5%), where the percentages are of those energies' mean size.", "method": "Plane-wave PAW DFT in our DFT code. rev-vdW-DF2 made the structures and vibrations, from starts that learned potentials proposed, and r²SCAN+rVV10, optB88-vdW and RPBE are single points on those structures. optB88-vdW is close kin to rev-vdW-DF2, so their agreement shows little. RPBE has no dispersion, so it binds large fragments too weakly, to the slab and to each other. A star marks what is adsorbed. Energies are electronic, with no zero-point energy unless they say so. PET-MAD ran with D3 dispersion. The slab is Co36Si72, with its lowest 54 atoms held, in a cell of 1.12 nm² by 30 Å, with a dipole correction. Its k-mesh is 2×2 shifted for structures and 3×3 shifted for energies, which are extrapolated from a Gaussian smearing of 0.2 eV. Each energy had a search for lower electronic states. rev-vdW-DF2's also tested for a magnet, and the other methods have spin only where it found one. In a bond or a structure the slab's atoms are marked (s) and the layer's (l), and z is from the slab's highest atom under the layer alone. Atoms count as bonded within 1.22 times the sum of their covalent radii plus 0.1 Å, and hollows of different stacking aren't told apart. Wavenumbers are with the slab held still, so by the reduced mass the stretch of a bond to one of its atoms is too low, by up to about half where that atom is much the lighter. The layer is held still too, so the stretch of a heavy atom's bond to one of its light atoms can be several times too low. The layer's copies are spectators, and whatever the equation names is added to them. Every structure has that same count, which stay whole on the slab but are arranged anew, and its energy is taken against the layer alone, as its own search arranged it, which needn't be the lowest way. What is added can squeeze the spectators into the rest of a small cell, which can cost more than on a wide face at this coverage. Only a metal atom that is added, bare or in a complex, may bond to spectators, and not if one of its ligands is their like. Any other bond to one counts as another species, and so as another step. Whether such a layer would form, or last at a process's temperature, isn't tested here. Each reactant and product is at its lowest found, in a cell of its own with the whole layer. But Co(CO)3(NO)* was sought by landing the free molecule, so a lower form may lie behind a barrier. A path may pass through such a form, and the values still count from the given one.", "the_layer_alone_in_rev-vdW-DF2": {"copies_by_their_bonds": {"I to 1 Co and 1 Si": 6}}, "search": "The learned potential PET-MAD began 18 scans and 40 guesses with the bonds half made, tried tops in 32 further arrangements of the spectators, and refined the lowest. DFT tried 3 of its lowest paths, and a lower one may exist. Moves between sites, of the spectators too, are taken to be faster than the step.", "known_errors": ["Against 15 barriers of small molecules on Ru, Rh, Ir and NiAl, derived from measurements (three are those of functionals that match molecular beams, one of them RPBE), the mean absolute error was 0.41 eV (46% of the mean size) in rev-vdW-DF2, 0.50 (55%) in r²SCAN+rVV10, 0.35 (39%) in optB88-vdW and 0.16 (18%) in RPBE. On average rev-vdW-DF2 put the 7 from the gas 0.56 eV (77%) too low, the 5 splittings on the surface 0.29 eV (31%) too low and the 3 recombinations 0.28 eV (22%) too high. In rev-vdW-DF2, 29 differences between them of over 0.2 eV (0.87 on average) were 58% off, and 86% had the right sign. So rev-vdW-DF2 missed our pass mark (0.2 eV and 25%, with differences under 50% off and 85% right in sign). RPBE met it. Trends between faces are barely tested. No measured case had a halogen, a precursor or a large ligand, or was on Mo or a silicide.", "In all 26 whole reactions that were checked against tabulated enthalpies (of metal halides, carbonyls and RuO₄), all four methods put the way from the gaseous precursor to the film too far uphill, by a mean 1.6 to 1.9 eV a molecule (47% to 57% of the mean size). Their spread doesn't show this error, and how it's shared among the steps is unknown.", "That check is of clean faces. Among spectators only two values were checked, water's binding among O on Ru and CO's barrier to burning among O on Rh (with 0.44 of a layer, against the measured 0.5), and the mean absolute error was 0.18 eV (20% of the mean size) in rev-vdW-DF2, 0.33 (37%) in r²SCAN+rVV10, 0.18 (21%) in optB88-vdW and 0.27 (30%) in RPBE. These are too few for a pass.", "A lower arrangement may exist. A fragment that is no step's reactant has seldom had such a start.", "Of 161 random states and tops on covered faces, a search twice as long from another seed found one lower by over 0.1 eV for 29 (18%), by 1.12 eV at most, and only a higher one for 25. It found one for 1 of the 2 that had none.", "In 14 random cases with no spin in the narrower cells, VASP's r²SCAN+rVV10 gave the saddles' heights over their two ends within 0.008 eV of this program's on average (1.0% of their mean size), and 0.04 eV at worst."], "outcome": "On the lowest proposed path DFT couldn't converge this step's saddle, so the barrier is only an estimate, which may be too high or too low. The top is no stationary point: DFT relaxed it with its reacting coordinates held where PET-MAD's path was highest, and with springs on any other bond within the adsorbate that was about to part. ", "in_rev-vdW-DF2": {"apart": {"Co(CO)3(NO)*": "it lies clear of the slab"}, "at_the_top": {"bonds_to_the_slab_Å": {"Co1–Si(s)": [2.71, 2.72], "C2–Si(s)": [2.31], "C4–Si(s)": [2.25]}, "own_bonds_Å": {"Co1–C2": 1.8, "C2–O3": 1.17, "Co1–C4": 1.8, "C4–O5": 1.17, "Co1–C6": 1.79, "C6–O7": 1.16, "Co1–N8": 2.07, "N8–O9": 1.17}, "bader_charge_e": -0.66, "bader_charges_e": {"Co1": 0.58, "C2": 0.72, "O3": -1.11, "C4": 0.65, "O5": -1.11, "C6": 0.87, "O7": -1.14, "N8": 0.28, "O9": -0.39}, "work_function_eV": {"the_layer_alone": 4.39, "with_it": 4.66}, "wavenumbers_cm-1": "42 48 66 76 81 87 89 95 106 115 176 201 222 320 348 385 417 430 457 474 490 511 548 1672 1838 1872 1949", "to_the_nearest_spectators_Å": ["O7–I(l) 3.30", "O7–I(l) 3.33", "O5–I(l) 3.41"]}}, "notes": ["The clean face's top is no saddle.", "In RPBE the reactant lies above the free molecule at this structure, so barriers and rates from that state mean little there."], "run_times": ["a search for a fragment's layers with the learned potential PET-MAD (119 atoms): 2,226 s on 16 vCPUs (AMD EPYC).", "anneals by molecular dynamics, and relaxations with a learned potential, and not DFT (114 atoms): 143 s on one shared H100.", "relaxations with a learned potential, and not DFT (114 atoms): 2 s on one shared H100.", "rev-vdW-DF2 relaxation of a slab in our DFT code, 5 runs (114 atoms): 80 to 271 s each on 16 vCPUs (AMD EPYC, Intel Xeon).", "rev-vdW-DF2 single point on a slab in our DFT code, with a search for lower electronic states, 4 runs (114 to 123 atoms): 70 to 783 s each on 16 vCPUs (AMD EPYC, Intel Xeon).", "a search for a fragment's poses with the learned potential PET-MAD (117 atoms): 1,436 s on 16 vCPUs (AMD EPYC).", "a search for a step's saddles with the learned potential PET-MAD, 2 runs (117 to 123 atoms): 4,980 to 7,549 s each on 16 vCPUs (AMD EPYC).", "a search for a fragment's poses among spectators with the learned potential PET-MAD (123 atoms): 790 s on 16 vCPUs (Intel Xeon).", "rev-vdW-DF2 search for a saddle and its ends in our DFT code, with the learned potential PET-MAD choosing the steps (123 atoms): 6,762 s on 16 vCPUs (Intel Xeon).", "r²SCAN+rVV10 single point on a slab in our DFT code, with a search for lower electronic states, 2 runs (114 to 123 atoms): 306 to 398 s each on 16 vCPUs (Intel Xeon).", "optB88-vdW single point on a slab in our DFT code, with a search for lower electronic states, 2 runs (114 to 123 atoms): 56 to 95 s each on 16 vCPUs (AMD EPYC, Intel Xeon).", "RPBE single point on a slab in our DFT code, with a search for lower electronic states, 2 runs (114 to 123 atoms): 99 to 116 s each on 16 vCPUs (Intel Xeon).", "rev-vdW-DF2 force constants of an adsorbate by finite differences in our DFT code, 2 runs (123 atoms): 466 to 875 s each on 16 vCPUs (AMD EPYC, Intel Xeon)."]}